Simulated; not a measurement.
{"formula": "Bi4V2O11", "space_group": "Cm", "property": "Bader charges", "method": {"name": "r²SCAN, with Bader's analysis of the density", "program": "our DFT code", "known_error": "In our tests on over 100 crystals, our DFT code's and VASP's mean charges of an element differed by 0.01 e in the median, and by about 0.3 e at most, in perchlorates, where our DFT code's match a calculation with all the electrons."}, "notes": ["Sites are numbered by element in the order of the structure's list, and are given only where an element's atoms differ by 0.05 e or more.", "A Bader charge is not an oxidation state: in a salt it's usually smaller, and in an alloy it also counts how the atoms share the space.", "Our own script averages the atoms' charges, and gives any maximum of the density on a bond between two like atoms of a non-metal or metalloid to those atoms.", "The values leave out spin–orbit coupling.", "The remaining notes are on the crystal's structure and ground state.", "With spin–orbit coupling a gap in r²SCAN is usually too narrow, so it needn't be nearer the real one than the gap without."], "caution": "The crystal's structure or ground state is in some doubt; see the notes after the results.", "values": {"mean_charges_e": {"Bi": 2.0, "V": 2.25, "O": -1.14}, "charges_of_unlike_sites_e": {"O1": -0.98, "O2": -1.18, "O3": -0.98, "O4": -1.24, "O5": -1.22, "O6": -1.11, "O7": -1.11}, "mean_basin_volumes_Å3": {"Bi": 19.6, "V": 7.5, "O": 14.9}}, "structure": {"cell": {"a": 6.054, "b": 14.491, "c": 5.967, "beta": 101.22}, "sites": [["Bi", "4b", 0, 0.1653, 0], ["Bi", "4b", -0.0071, 0.3308, 0.5028], ["V", "2a", 0.4486, 0, 1.0067], ["V", "2a", 0.9811, 0, 0.5337], ["O", "2a", 0.0846, 0, 0.2999], ["O", "2a", 0.2053, 0, 0.7801], ["O", "2a", 0.6775, 0, 0.899], ["O", "4b", 0.2113, 0.2482, 0.8309], ["O", "4b", 0.1438, 0.234, 0.3171], ["O", "4b", 0.3372, 0.3993, 0.5449], ["O", "4b", 0.4376, 0.0995, 0.1566]], "relaxed_in": "r²SCAN", "starting_structure": "a calculated one from the Materials Project"}, "ground_state": {"method": "r²SCAN", "program": "our DFT code", "energy_above_hull_meV_per_atom": 39, "magnetic_order": "none"}, "notes_on_the_results": {"notes": ["The remaining notes are on the crystal's structure and ground state.", "The crystal's relaxation moved far from the starting structure.", "Such an estimate is often off by about 10 meV per atom. The estimate rests on a structure that a learned potential relaxed, and DFT didn't.", "Another structure of this formula, one from the Materials Project in space group P2_1/c, lies 34 meV per atom below the crystal.", "Without spin–orbit coupling, a wide gap in r²SCAN of an oxide of Bi is typically within about 10% of the measured edge of absorption."]}, "run_times": {"this_property": ["Our DFT code, r²SCAN single point with Bader charges (17 atoms, 160 k-points): 18 s on 16 vCPUs (AMD EPYC)."]}}